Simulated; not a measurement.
{"material": "W(110) on TiN(001) (rock salt structure)", "family": "metal films on conducting carbides and nitrides", "design": {"metal": "W(110)", "substrate": "TiN(001)"}, "interface": "W(110) on TiN(001) (rock salt structure)", "metal_structure": "bcc", "model": "A clean film on a clean face, at 0 K. It is strained to a common cell with at least six of its atoms to a layer, and never to a smaller one or a multiple of that, even where the two lattices match, so it usually meets the face at many different sites. The work of adhesion is the work to part them, or twice the metal's surface energy if that is less. The contact angle follows from it by the Young–Dupré equation.", "method": "r²SCAN+rVV10 with PAW at 450 eV, in the DFT code. The learned potential PET-MAD searched for the face's reconstruction and the film's placing, and DFT relaxed the lowest that it found, with the ceramic's lower half held and the film's outer layers rigid. There is no dipole correction. Each material's crystal and surface energy, and an insulator's band edges, were calculated once beforehand, and aren't among this design's timed runs.", "check_against_measurements": {"summary": "The work of adhesion was compared with published wetting, mostly read at second hand (Samsonov 1980, Xiao 1996, Nicholas 1998, Frage 2002, and others). Nearly all is of liquid drops, whose works were divided by 0.78, the median ratio of the liquids' measured tensions to the calculated surface energies. Only six pairs on these crystals were scored, too few for a verdict. Changes between Ag, Cu, Co and Ni on TiN were 0.89 J/m² off, against 1.68 for predicting none. The one change of substrate was 2.7 J/m² off, against a single doubtful angle for Co on ZrN, so the least change is supported only for a change of metal. On TiN and TiC, Ag, Cu, Co and Sn came out 0.5 to 1.2 J/m² too high. Pairs that reacted in the laboratory or were disputed were left out, though some are allowed here, such as Co on TiC. The angle was not scored, and the height is unchecked. Those six are all on the rock salt structure. Two that were found later, Cu on Mo₂C and Ag on Ti₂SnC, were missed by 0.1 and 0.2 J/m². The second was calculated to wet fully, so its value is just twice silver's surface energy. The other structures are unchecked, as are films of Sb, Bi and compounds.", "properties": {"work of adhesion": {"bar": "missed, with an error in a change of 1.30 J/m² where at most 0.45 was allowed, on 4 independent changes where 8 were needed", "least_change_taken_as_resolved": "1.5 J/m²"}}}, "known_limit": "The work to part is the strained film's, while the metal's surface energy is the unstrained one. The contact angle, the cap on the work of adhesion and any interface energy therefore mix the two, and may be biased where the strain changes the film's area by over 5%, as it does in this cell. The size of that bias wasn't calculated.", "work_of_adhesion_J_per_m2": 3.24, "work_to_part_J_per_m2": 3.24, "work_to_part_before_sides_relax_J_per_m2": 4.5, "work_to_part_by_PET_MAD_J_per_m2": 2.34, "contact_angle_degrees": 100, "metal_surface_energy_J_per_m2": 3.91, "ceramic_surface_energy_mean_of_both_faces_J_per_m2": 1.86, "first_layer_above_highest_ceramic_atom_angstrom": 2.12, "first_layer_to_nearest_ceramic_atom": {"W–Ti": {"least_angstrom": 2.54, "mean_angstrom": 2.73}, "W–N": {"least_angstrom": 2.19, "mean_angstrom": 2.63}}, "area_angstrom2": 53.6, "film_principal_strains": [0.0024, -0.0549], "angle_as_laid_between_film_shortest_in_plane_bond_and_face_shortest_repeat_degrees": 8.1, "k_mesh": [6, 2, 1], "structure_relaxed_by_PET_MAD": {"cell_angstrom": [[2.988, 2.988, 0.0], [-8.963, 8.963, 0.0], [0.0, 0.0, 26.647]], "elements": ["Ti", "Ti", "Ti", "Ti", "Ti", "Ti", "N", "N", "N", "N", "N", "N", "Ti", "Ti", "Ti", "Ti", "Ti", "Ti", "N", "N", "N", "N", "N", "N", "Ti", "Ti", "Ti", "Ti", "Ti", "Ti", "N", "N", "N", "N", "N", "N", "Ti", "Ti", "Ti", "Ti", "Ti", "Ti", "N", "N", "N", "N", "N", "N", "W", "W", "W", "W", "W", "W", "W", "W", "W", "W", "W", "W", "W", "W", "W", "W", "W", "W", "W", "W", "W", "W", "W", "W", "W", "W", "W", "W", "W", "W", "W", "W"], "positions_angstrom": [[-4.482, 7.469, 5.66], [-4.482, 10.456, 5.66], [-1.494, 4.481, 5.66], [-1.494, 7.469, 5.66], [1.494, 1.493, 5.66], [1.494, 4.481, 5.66], [-5.976, 8.963, 5.5], [2.987, 2.987, 5.5], [-2.988, 5.975, 5.5], [-2.988, 8.963, 5.5], [-0.0, 2.987, 5.5], [-0.0, 5.975, 5.5], [-5.975, 5.975, 7.657], [-5.975, 8.963, 7.657], [-2.988, 2.988, 7.657], [-2.988, 5.975, 7.657], [0.0, 0.0, 7.657], [-0.0, 2.988, 7.657], [-4.482, 7.469, 7.657], [-7.469, 7.469, 7.657], [-1.494, 4.481, 7.657], [-4.482, 4.481, 7.657], [1.494, 1.494, 7.657], [-1.494, 1.494, 7.657], [-4.486, 7.473, 9.733], [-7.48, 7.479, 9.776], [-1.491, 4.479, 9.734], [-4.482, 4.482, 9.719], [1.493, 1.495, 9.832], [-1.485, 1.485, 9.777], [-5.974, 8.962, 9.819], [0.002, 0.0, 9.828], [-2.986, 5.975, 9.781], [-5.974, 5.975, 9.786], [0.001, 2.988, 9.82], [-2.987, 2.988, 9.786], [-2.934, 8.912, 11.885], [-5.916, 8.907, 11.968], [-0.051, 6.028, 11.886], [-2.986, 5.976, 11.892], [2.99, 2.984, 12.195], [-0.056, 3.046, 11.967], [-4.438, 7.428, 11.876], [-4.417, 10.394, 11.942], [-1.532, 4.522, 11.877], [-1.491, 7.469, 11.864], [1.495, 1.494, 11.826], [1.434, 4.544, 11.943], [-2.041, 2.048, 14.176], [-1.735, 4.728, 14.068], [-4.479, 4.484, 14.059], [-4.235, 7.228, 14.066], [-6.916, 6.924, 14.172], [-6.452, 9.449, 14.545], [-8.958, 8.968, 14.785], [0.486, 2.509, 14.544], [-1.172, 1.18, 16.749], [-0.776, 3.77, 16.562], [-3.374, 3.379, 16.46], [-2.987, 5.979, 16.453], [-5.586, 5.592, 16.462], [-5.195, 8.189, 16.564], [-7.785, 7.793, 16.75], [-7.466, 10.462, 16.808], [-2.24, 2.242, 18.912], [-1.866, 4.857, 18.912], [-4.48, 4.483, 18.912], [-4.107, 7.097, 18.912], [-6.721, 6.724, 18.912], [-6.348, 9.338, 18.912], [-8.962, 8.965, 18.912], [0.374, 2.616, 18.912], [-1.119, 1.122, 21.147], [-0.746, 3.736, 21.147], [-3.36, 3.363, 21.147], [-2.987, 5.977, 21.147], [-5.601, 5.604, 21.147], [-5.227, 8.218, 21.147], [-7.842, 7.844, 21.147], [-7.468, 10.458, 21.147]]}, "structure_relaxed_by_DFT": {"cell_angstrom": [[2.988, 2.988, 0.0], [-8.963, 8.963, 0.0], [0.0, 0.0, 26.647]], "elements": ["Ti", "Ti", "Ti", "Ti", "Ti", "Ti", "N", "N", "N", "N", "N", "N", "Ti", "Ti", "Ti", "Ti", "Ti", "Ti", "N", "N", "N", "N", "N", "N", "Ti", "Ti", "Ti", "Ti", "Ti", "Ti", "N", "N", "N", "N", "N", "N", "Ti", "Ti", "Ti", "Ti", "Ti", "Ti", "N", "N", "N", "N", "N", "N", "W", "W", "W", "W", "W", "W", "W", "W", "W", "W", "W", "W", "W", "W", "W", "W", "W", "W", "W", "W", "W", "W", "W", "W", "W", "W", "W", "W", "W", "W", "W", "W"], "positions_angstrom": [[-4.482, 7.469, 5.66], [-4.482, 10.456, 5.66], [-1.494, 4.481, 5.66], [-1.494, 7.469, 5.66], [1.494, 1.493, 5.66], [1.494, 4.481, 5.66], [-5.976, 8.963, 5.5], [2.987, 2.987, 5.5], [-2.988, 5.975, 5.5], [-2.988, 8.963, 5.5], [-0.0, 2.987, 5.5], [-0.0, 5.975, 5.5], [-5.975, 5.975, 7.657], [-5.975, 8.963, 7.657], [-2.988, 2.988, 7.657], [-2.988, 5.975, 7.657], [0.0, 0.0, 7.657], [0.0, 2.988, 7.657], [-4.482, 7.469, 7.657], [-7.469, 7.469, 7.657], [-1.494, 4.481, 7.657], [-4.482, 4.481, 7.657], [1.494, 1.494, 7.657], [-1.494, 1.494, 7.657], [-4.479, 7.467, 9.754], [-7.478, 7.478, 9.785], [-1.496, 4.484, 9.754], [-4.481, 4.482, 9.748], [1.494, 1.494, 9.838], [-1.485, 1.485, 9.785], [-5.974, 8.962, 9.804], [0.0, 0.0, 9.818], [-2.987, 5.976, 9.779], [-5.977, 5.978, 9.78], [-0.001, 2.989, 9.804], [-2.985, 2.986, 9.78], [-2.937, 8.913, 11.879], [-5.909, 8.897, 11.938], [-0.05, 6.026, 11.879], [-2.987, 5.976, 11.877], [2.988, 2.988, 12.16], [-0.066, 3.054, 11.938], [-4.438, 7.427, 11.878], [-4.419, 10.395, 11.904], [-1.536, 4.525, 11.878], [-1.493, 7.47, 11.866], [1.494, 1.494, 11.817], [1.432, 4.544, 11.904], [-2.072, 2.073, 14.196], [-1.754, 4.743, 14.075], [-4.481, 4.482, 14.051], [-4.22, 7.209, 14.075], [-6.89, 6.892, 14.196], [-6.446, 9.435, 14.482], [-8.962, 8.964, 14.698], [0.472, 2.518, 14.482], [-1.163, 1.165, 16.688], [-0.768, 3.758, 16.539], [-3.37, 3.372, 16.451], [-2.987, 5.976, 16.427], [-5.592, 5.594, 16.451], [-5.206, 8.195, 16.539], [-7.799, 7.801, 16.688], [-7.468, 10.458, 16.741], [-2.24, 2.242, 18.874], [-1.866, 4.856, 18.874], [-4.481, 4.483, 18.874], [-4.107, 7.097, 18.874], [-6.721, 6.724, 18.874], [-6.348, 9.338, 18.874], [-8.962, 8.964, 18.874], [0.374, 2.616, 18.874], [-1.119, 1.122, 21.11], [-0.746, 3.736, 21.11], [-3.36, 3.362, 21.11], [-2.987, 5.977, 21.11], [-5.601, 5.603, 21.11], [-5.227, 8.217, 21.11], [-7.842, 7.844, 21.11], [-7.468, 10.458, 21.11]]}, "notes_on_the_results": {"warnings": ["The ceramic's highest atom, from which the height is taken, is one Ti that stands 0.22 Å higher than the top of the bare face. It needn't have risen alone."]}, "run_times": ["search of a film's placings with PET-MAD (80 atoms): 48 s on 16 vCPUs (AMD EPYC).", "r²SCAN+rVV10 relaxation of a slab, 5 runs (32 to 80 atoms): 42 to 152 s each on 16 vCPUs (AMD EPYC)."]}